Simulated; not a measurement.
{"material": "bilayer CrPS₃", "family": "van der Waals bilayers", "design": {"layer": "CrPS3"}, "joint": "bilayer CrPS₃", "method": "Two layers in vacuum, at 0 K, with their atoms and lattice relaxed in r²SCAN+rVV10 (PAW, 500 eV, and 700 eV for the lattice). They are also pressed up to 1.2 Å closer and relaxed again, and the lower minimum is kept. Stiffnesses are those between the layers' centres of mass, with each plane of atoms free to move as a whole, and that for shear is the mean of two directions. The parted layers keep the joint's lattice. Where a crystal has two unlike gaps that alternate, only one is calculated. Band gaps are found on a k-mesh, where any spin–orbit shift is r²SCAN's, and any shift to HSE06 is interpolated from a mesh that may be coarser. Energies and forces have no spin–orbit coupling or dipole correction. No other stacking, magnetic order or charge-density wave is sought.", "check_against_measurements": {"summary": "Against the shear modes of few-layer graphene, hBN and 18 stacks of chalcogenides, measured by Raman scattering or pump and probe, the mean shear stiffness was 38% off in a change between two of them, and it met the check's bar only without Bi₂Te₃ (Zhao et al., 2014), which had been set aside beforehand. It was too low in every case, and by 26 to 62% in the tellurides, among them MnBi₂Te₄ (Bartram et al., 2022), the only magnet or ternary, and one crystal's softer direction was threefold off (Froehlicher et al., 2017). Against breathing modes the normal stiffness was too low in 17 of 20 crystals, and most of its error is from Bi₂Te₃ and MnBi₂Te₄, whose measurements others contradict. The gap was 0.15 Å wider on average than 26 bulk crystals' (Crystallography Open Database), or 0.08 Å without the four whose outermost atoms are pnictogens. The work of separation missed its bar, and at 0.19 J/m² off in a change did no better than predicting none.", "properties": {"shear stiffness": {"bar": "met", "least_change_taken_as_resolved": "40%"}, "normal stiffness": {"bar": "missed, with an error in a change of 76% on all 20 crystals, against a bar of 28%, and 104% for predicting no change", "least_change_taken_as_resolved": "80%"}, "gap between the layers": {"bar": "missed, with an error in a change of 0.33 Å, against a bar of 0.15, and 0.64 for predicting no change", "least_change_taken_as_resolved": "0.35 Å"}}, "failed": {"work of separation": "an error in a change of 0.19 J/m², against a bar of 0.10 and 0.19 for predicting no change"}}, "start": "The layers began as they lie in a library's structure of the crystal, which a learned potential had relaxed. The library doesn't list that structure as measured. Their gap began at 4.07 Å. Once relaxed, they were pressed 1.2 Å closer and relaxed again, which led to the same energy, within 0.002 J/m².", "spins": "The spins began parallel. The cell's moment is 15.59 μB.", "k_mesh": [11, 11], "values": {"normal_stiffness_GPa_per_nm": 54.9, "breathing_mode_per_cm": 40.0, "breathing_mode_share_of_rigid_motion": 1.0, "shear_stiffness_GPa_per_nm": 12.4, "shear_modes_per_cm": [18.8, 19.2], "gap_between_outermost_nuclei_angstrom": 3.277, "nearest_atoms": "P–S", "nearest_distance_angstrom": 3.73, "work_of_separation_J_per_m2": 0.265, "rigid_pull_angstrom_and_J_per_m2": [[-0.3585, 0.0567], [-0.1785, 0.0115], [0.0015, 0.0], [0.1815, 0.0079], [0.3615, 0.026], [0.5415, 0.0485], [0.7215, 0.072], [0.9015, 0.0946], [1.0815, 0.1152]], "one_layer_as_it_lies_in_the_joint": {"method": "HSE06 without spin–orbit coupling", "band_gap_eV": 0.75}, "bilayer": {"method": "HSE06 without spin–orbit coupling", "band_gap_eV": 0.68}}, "structure_before_relaxing": {"lattice_angstrom": [[6.0384, 0.0, 0.0], [-3.0192, 5.2369, 0.0], [0.0, 0.0, 25.92]], "symbols": ["Cr", "Cr", "P", "P", "S", "S", "S", "S", "S", "S", "Cr", "Cr", "P", "P", "S", "S", "S", "S", "S", "S"], "positions_angstrom": [[0.0, 3.49, 9.513], [3.019, 1.747, 9.513], [6.038, 0.0, 10.637], [0.0, 0.0, 8.389], [1.068, 1.85, 8.104], [2.133, 0.0, 10.919], [1.951, 3.387, 10.923], [3.905, 0.0, 8.108], [-1.951, 3.387, 8.104], [4.97, 1.85, 10.923], [1.992, 3.49, 16.407], [5.011, 1.747, 16.407], [1.992, 0.0, 17.531], [1.992, 0.0, 15.283], [3.06, 1.85, 14.997], [4.125, 0.0, 17.812], [3.943, 3.387, 17.816], [5.897, 0.0, 15.001], [0.041, 3.387, 14.997], [0.924, 1.85, 17.816]], "layer": [0, 0, 0, 0, 0, 0, 0, 0, 0, 0, 1, 1, 1, 1, 1, 1, 1, 1, 1, 1]}, "structure": {"lattice_angstrom": [[5.9685, -0.0002, 0.0], [-2.9844, 5.1715, 0.0], [0.0, 0.0, 25.92]], "symbols": ["Cr", "Cr", "P", "P", "S", "S", "S", "S", "S", "S", "Cr", "Cr", "P", "P", "S", "S", "S", "S", "S", "S"], "positions_angstrom": [[-0.001, 3.447, 9.759], [2.983, 1.725, 9.759], [5.963, 0.0, 10.864], [-0.001, 0.0, 8.667], [0.99, 1.715, 8.196], [1.981, 0.0, 11.321], [1.987, 3.45, 11.321], [3.986, 0.0, 8.197], [-1.995, 3.456, 8.196], [4.971, 1.721, 11.321], [1.97, 3.447, 16.159], [4.954, 1.725, 16.159], [1.97, 0.0, 17.251], [1.975, 0.0, 15.054], [2.966, 1.721, 14.598], [3.952, 0.0, 17.721], [3.963, 3.456, 17.723], [5.956, 0.0, 14.598], [-0.018, 3.45, 14.598], [0.979, 1.715, 17.723]], "layer": [0, 0, 0, 0, 0, 0, 0, 0, 0, 0, 1, 1, 1, 1, 1, 1, 1, 1, 1, 1]}, "run_times": ["r²SCAN+rVV10 relaxation of the lattice in the DFT code, 2 runs (20 atoms): 705 to 1,066 s each on 16 vCPUs (AMD EPYC).", "r²SCAN+rVV10 relaxation, 3 runs (10 to 20 atoms): 108 to 263 s each on 16 vCPUs (AMD EPYC, Intel Xeon).", "r²SCAN+rVV10 single points, 66 runs (20 atoms): 45 to 312 s each on 16 vCPUs (AMD EPYC, Intel Xeon).", "r²SCAN+rVV10 band edges, 4 runs (10 to 20 atoms): 21 to 55 s each on 16 vCPUs (AMD EPYC).", "HSE06 band edges, 2 runs (10 to 20 atoms): 1,641 to 4,837 s each on 16 vCPUs (AMD EPYC)."]}